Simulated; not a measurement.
{"subject": "4H-SiC with As on 2.78% of the Si sites (1.3×10²¹ cm⁻³)", "series": ["Dopants on 2.78% of the Si sites of 4H-SiC (1.3×10²¹ cm⁻³)", "As on Si in 4H-SiC"], "host": {"name": "4H-SiC", "space_group": "P6_3mc", "conventional_vectors_ang": {"a": [1.539, -2.665, 0.0], "b": [-3.078, 0.0, 0.0], "c": [0.0, 0.0, -10.077]}, "about": "Its lattice was relaxed beforehand in our DFT code, with r²SCAN.", "conduction_edge_at": "M", "valence_edge_at": "Γ"}, "cell": {"about": "One neutral dopant in a periodic cell with the undoped lattice, so the dopants form an ordered array, all of them substitutional, with no pairs, clusters or compensating defects. It doesn't show whether so much can be dissolved, or how much of it would be active in a real sample. In particular, one neutral dopant can't form a negative DX centre by taking another's electron.", "formula": "Si35C36As", "nearest_dopants_apart_ang": 9.2, "vectors_ang": [[9.233, 0.0, 0.0], [-4.617, 7.996, 0.0], [0.0, 0.0, 10.077]]}, "structure": {"method": "r²SCAN in VASP 6.6.1 (our patched build), on a k-mesh of 3×3×3, through Γ, with our own optimiser. PBEsol first relaxed 12 starts with no symmetry in a cell of 72 atoms: the dopant on each of the 2 distinct sites, and on the best one or two, with its neighbours moved out or in, with a bond broken in either of two ways, and shaken. r²SCAN then relaxed the lowest few there, each with the symmetry that it nearly had, and the best once more with no symmetry and a bond stretched. A form with less symmetry is taken only if it's lower by about 0.03 eV. In r²SCAN, a dopant whose valence differs from the replaced atom's began with a moment, and unless one is given lost it, or was lower without it. A hybrid's own relaxation, which wasn't run, might trap a carrier that this leaves free.", "site": "Si 2a, beside 4 C (quasi-cubic)", "point_group": "3m", "keeps_the_site's_symmetry": true, "dopant's_move_ang": 0.01, "bonds_ang": ["C 1.929", "C 1.929", "C 1.929", "C 1.930"], "the_replaced_atom's_bonds_ang": ["C 1.883", "C 1.883", "C 1.883", "C 1.889"], "atoms_near_the_dopant_ang": ["As 0.000 0.000 0.000", "C 0.000 -1.818 -0.645", "C -1.574 0.909 -0.645", "C 1.574 0.909 -0.645", "C 0.000 0.000 1.930", "Si -1.541 2.691 0.002", "Si 1.560 -2.680 0.002", "Si 3.101 -0.011 0.002", "Si 1.541 2.691 0.002", "Si -3.101 -0.011 0.002", "Si -1.560 -2.680 0.002", "Si -1.560 -0.901 2.528", "Si 1.560 -0.901 2.528", "Si 0.000 1.802 2.528", "Si 0.000 -1.787 -2.554", "Si -1.547 0.893 -2.554", "Si 1.547 0.893 -2.554", "C 0.000 0.000 -3.149", "C -1.540 2.665 1.883", "C 1.539 -2.666 1.883", "C 3.078 0.001 1.883", "C 1.540 2.665 1.883", "C -3.078 0.001 1.883", "C -1.539 -2.666 1.883", "C 3.078 -1.777 -0.633", "C 0.000 3.554 -0.633", "C -3.078 -1.777 -0.633"], "other_forms": [{"energy_over_it_eV": 0.04, "site": "Si 2b, beside 4 C (hexagonal)", "point_group": "3m", "keeps_the_site's_symmetry": true, "dopant's_move_ang": 0.01, "bonds_ang": ["C 1.930", "C 1.930", "C 1.930", "C 1.939"]}], "notes": ["Another site or form lies close, and the other methods might prefer it."]}, "lattice_strain": {"method": "r²SCAN in VASP 6.6.1 (our patched build): the doped cell's stress, less the undoped cell's and corrected for the plane waves' cutoff and the forces left on its atoms, over the host's stiffness. This is the strain that would free the cell, to first order, averaged over the dopant's orientations. It includes the free carriers' own effect. The bands below are at the undoped lattice, and the gap's further change is the undoped host's under this strain, in r²SCAN.", "known_error": "Against measured lattices, for 17 dopants in Si, Ge, diamond, GaAs, GaSb and two oxides, the median error in the strain over the dopants' density was 0.25 Å³, or 9%, with every sign right, which passed our check. In those oxides, Nb's in SrTiO₃ was 1% too large, and Sn's in In₂O₃ 37% too small. It has no layered host.", "mean_linear_strain_percent": 0.131, "by_axis_percent": {"across c": 0.134, "along c": 0.125}, "linear_strain_over_the_dopants'_density_ang3": 0.97, "gap's_further_change_eV": -0.001}, "bands": {"method": "Each method is a self-consistent run in VASP 6.6.1 (our patched build) on the structure above, with a Gaussian smearing of 0.08 eV and no spin–orbit coupling. Our own script unfolds its orbitals by projecting them on the host's Bloch states. A doped cell's band edge is where most of the weight of the host's edge state has gone, so the dopant's own states may lie in the gap beyond it. Where the dopant splits degenerate states, an edge or valley is the mean of those that fold onto one k-point of the cell. Changes are from the same cell with no dopant, and an edge's own shift is against the mean potential at the cores of the host's atoms beyond the dopant's neighbours. A share on an atom is that of the weight within all the atoms' spheres. Carriers count as free where over half of their orbital (or 35%, if that gives a whole number of them) lies on the host's few states nearest the edge, or nearly all on its nearest dozen, and the edge itself holds some. Two filled orbitals that share one such state evenly count as one. The plane waves reach 430 eV, with the PAW files As_GW, C_GW and Si_GW. The undoped host's Fermi surface for that many carriers comes from fine k-meshes of its primitive cell, in the same method, at 0 K, and gives the rigid bands' values. The unfolded band's shift and slope at 4 pairs of k-points then give the values with the dopant, and those with the same carriers in a uniform background in its place. Those points lie away from the array's Bragg planes, on HSE06's surface for the nearest of 0.5, 1, 2 or 3 carriers in the cell. An ordered array also slows an orbital just by mixing in the host's states that it folds nearby, as a random alloy wouldn't. So the slope is divided by that which the same mixture of up to 14 of the nearest would have in the rigid bands. The Fermi level and the edges keep the array's repulsion between those states, except among nearly level ones, whose mean is taken. The optical mass is ne²/ε₀ωp², with ωp unscreened, so a measured plasma edge lies lower by about √ε∞. It has no enhancement by phonons. None of these functionals has the carriers' dynamical screening, which narrows a real doped crystal's gap, and only the hybrid has part of their exchange. The array folds host states near the conduction edge onto each other, and the dopant's self-consistent potential mixes them. The scattering potential is the root-mean-square matrix element between those that first become nearly level, about 0.40 eV from the edge and 0.79 Å⁻¹ apart, times the cell's volume. Where a second band is nearly level at the same wavevector, the mean includes the element with it too, which may be zero by symmetry. In the Born approximation the rate of scattering between them goes as its square. It isn't a mobility, and says nothing of scattering between other states. It's left out where the dopant mixes them strongly with further levels.", "known_error": "The masses missed our check against measured plasma energies: for 10 pairs of host and dopant, HSE06's median error was 32%, and the meta-GGAs' 19 to 34%. In HSE06, Mo in In₂O₃ got no mass, and counts as a miss. P in Ge was within 1%, Sn in In₂O₃ about 10% too light, C in GaAs 45% too heavy, and Nb in SrTiO₃ 65% too light. Two labs' masses for Al in ZnO themselves differ by a factor of 1.8. The rise of the absorption edge, or of the Fermi level over the valence edge, missed our check: for 10 donors in oxides and GaN, HSE06's was always above the measured one, by a median of 0.24 eV, or 82%, and the meta-GGAs' by 0.23 to 0.29 eV. It had the right order in 39 of the 41 pairs of one lab's samples that differ by over 0.05 eV. The gap's narrowing by carriers missed our check: for Si in β-Ga₂O₃ and Zn in GaAs, HSE06 gave only about 12% of that inferred from measurements, and the meta-GGAs about 5%. In our tests on F in ZnO and Al in Si, a cutoff of 620 eV with finer grids moved the meta-GGAs' change of gap, Fermi level and mass by at most 1%. For Al in 54 atoms of Si, a finer k-mesh moved HSE06's by 3%, 1% and under 1%. The array's shape matters. For 147 dopants in two shapes of cell, scaled to one concentration, r²SCAN's change of gap differed by a median of 0.012 eV (28% of it), and for one in ten by over 0.04 eV, or more than its own size. Between two shapes of cell, for 120 donors and acceptors in r²SCAN, the dopant's effect on the Fermi level differed by a median of 0.006 eV (2% of its depth), and for one in ten by over 0.04 eV (9%). Its effect on the mass differed by under 4% of the mass for nine in ten.", "HSE06, a screened hybrid": {"k_mesh": "2×2×2, shifted off Γ", "spin": "It was run without spin.", "outcome": "Each dopant gives 1 free electron to the host's conduction band, or 1.3×10²¹ cm⁻³.", "undoped_gap_eV": 3.137, "gap_change_eV": -0.05, "conduction_edge": {"shift_eV": -0.092, "weight_kept_percent": 99, "on_the_dopant_percent": 3.4}, "valence_edge": {"shift_eV": -0.042, "weight_kept_percent": 99, "on_the_dopant_percent": 0.4}, "free_electrons": {"with_the_dopant": {"fermi_level_above_the_conduction_edge_eV": 0.349, "fermi_level_above_the_valence_edge_eV": 3.436, "optical_mass_in_electron_masses": 0.444, "unscreened_plasma_energy_eV": 2.04}, "undoped_in_a_uniform_background": {"gap_change_eV": -0.046, "fermi_level_above_the_conduction_edge_eV": 0.384, "optical_mass_in_electron_masses": 0.426, "unscreened_plasma_energy_eV": 2.08}, "undoped_with_rigid_bands": {"fermi_level_above_the_conduction_edge_eV": 0.377, "optical_mass_in_electron_masses": 0.432, "optical_mass_by_axis": {"across c": 0.364, "along c": 0.691}, "unscreened_plasma_energy_eV": 2.07, "states_at_the_fermi_level_per_eV_cm3": 7.6e+21}}, "band_at_the_fermi_surface": {"slope_over_the_undoped_band's": 0.97, "at_each_pair_of_k_points": [0.84, 1.0, 1.0, 1.0], "with_only_the_seven_nearest_put_down_to_the_array": 0.96, "with_the_array's_own_slowing": 0.94, "weight_kept_percent": 95, "on_the_dopant_percent": 6.0, "mostly_in_its_shell": "s", "on_the_replaced_atom_when_undoped_percent": 1.9}, "scattering_potential_for_electrons_eV_ang3": 21.0}, "r²SCAN, a meta-GGA": {"k_mesh": "6×6×6, shifted off Γ", "spin": "It was run without spin.", "outcome": "Each dopant gives 1 free electron to the host's conduction band, or 1.3×10²¹ cm⁻³.", "undoped_gap_eV": 2.605, "gap_change_eV": -0.032, "conduction_edge": {"shift_eV": -0.075, "weight_kept_percent": 99, "on_the_dopant_percent": 3.6}, "valence_edge": {"shift_eV": -0.043, "weight_kept_percent": 99, "on_the_dopant_percent": 0.4}, "free_electrons": {"with_the_dopant": {"fermi_level_above_the_conduction_edge_eV": 0.349, "fermi_level_above_the_valence_edge_eV": 2.922, "optical_mass_in_electron_masses": 0.457, "unscreened_plasma_energy_eV": 2.01}, "undoped_in_a_uniform_background": {"gap_change_eV": -0.012, "fermi_level_above_the_conduction_edge_eV": 0.379, "optical_mass_in_electron_masses": 0.442, "unscreened_plasma_energy_eV": 2.05}, "undoped_with_rigid_bands": {"fermi_level_above_the_conduction_edge_eV": 0.378, "optical_mass_in_electron_masses": 0.442, "optical_mass_by_axis": {"across c": 0.375, "along c": 0.691}, "unscreened_plasma_energy_eV": 2.05, "states_at_the_fermi_level_per_eV_cm3": 7.7e+21}, "rigid_bands'_change_with_spin_orbit_coupling": {"fermi_level's_depth_eV": 0.0, "optical_mass_percent": 0}}, "band_at_the_fermi_surface": {"slope_over_the_undoped_band's": 0.97, "at_each_pair_of_k_points": [0.87, 0.99, 0.99, 0.99], "with_only_the_seven_nearest_put_down_to_the_array": 0.97, "with_the_array's_own_slowing": 0.94, "weight_kept_percent": 93, "on_the_dopant_percent": 6.8, "mostly_in_its_shell": "s", "on_the_replaced_atom_when_undoped_percent": 1.9}, "scattering_potential_for_electrons_eV_ang3": 23.0}, "TASK, a meta-GGA made for band gaps": {"k_mesh": "6×6×6, shifted off Γ", "spin": "It was run without spin.", "outcome": "Each dopant gives 1 free electron to the host's conduction band, or 1.3×10²¹ cm⁻³.", "undoped_gap_eV": 2.955, "gap_change_eV": -0.055, "conduction_edge": {"shift_eV": -0.098, "weight_kept_percent": 99, "on_the_dopant_percent": 3.8}, "valence_edge": {"shift_eV": -0.043, "weight_kept_percent": 99, "on_the_dopant_percent": 0.4}, "free_electrons": {"with_the_dopant": {"fermi_level_above_the_conduction_edge_eV": 0.393, "fermi_level_above_the_valence_edge_eV": 3.292, "optical_mass_in_electron_masses": 0.451, "unscreened_plasma_energy_eV": 2.03}, "undoped_in_a_uniform_background": {"gap_change_eV": -0.035, "fermi_level_above_the_conduction_edge_eV": 0.433, "optical_mass_in_electron_masses": 0.426, "unscreened_plasma_energy_eV": 2.09}, "undoped_with_rigid_bands": {"fermi_level_above_the_conduction_edge_eV": 0.431, "optical_mass_in_electron_masses": 0.427, "optical_mass_by_axis": {"across c": 0.368, "along c": 0.628}, "unscreened_plasma_energy_eV": 2.08, "states_at_the_fermi_level_per_eV_cm3": 7.2e+21}}, "band_at_the_fermi_surface": {"slope_over_the_undoped_band's": 0.95, "at_each_pair_of_k_points": [0.73, 1.0, 0.99, 0.99], "with_only_the_seven_nearest_put_down_to_the_array": 0.93, "with_the_array's_own_slowing": 0.89, "weight_kept_percent": 92, "on_the_dopant_percent": 7.6, "mostly_in_its_shell": "s", "on_the_replaced_atom_when_undoped_percent": 1.8}, "scattering_potential_for_electrons_eV_ang3": 24.0}, "LAK, a meta-GGA made for gaps and bonding": {"k_mesh": "6×6×6, shifted off Γ", "spin": "It was run without spin.", "outcome": "Each dopant gives 1 free electron to the host's conduction band, or 1.3×10²¹ cm⁻³.", "undoped_gap_eV": 3.008, "gap_change_eV": -0.053, "conduction_edge": {"shift_eV": -0.095, "weight_kept_percent": 99, "on_the_dopant_percent": 3.9}, "valence_edge": {"shift_eV": -0.042, "weight_kept_percent": 99, "on_the_dopant_percent": 0.4}, "free_electrons": {"with_the_dopant": {"fermi_level_above_the_conduction_edge_eV": 0.344, "fermi_level_above_the_valence_edge_eV": 3.299, "optical_mass_in_electron_masses": 0.469, "unscreened_plasma_energy_eV": 1.99}, "undoped_in_a_uniform_background": {"gap_change_eV": -0.034, "fermi_level_above_the_conduction_edge_eV": 0.372, "optical_mass_in_electron_masses": 0.453, "unscreened_plasma_energy_eV": 2.02}, "undoped_with_rigid_bands": {"fermi_level_above_the_conduction_edge_eV": 0.37, "optical_mass_in_electron_masses": 0.455, "optical_mass_by_axis": {"across c": 0.386, "along c": 0.704}, "unscreened_plasma_energy_eV": 2.02, "states_at_the_fermi_level_per_eV_cm3": 7.9e+21}}, "band_at_the_fermi_surface": {"slope_over_the_undoped_band's": 0.97, "at_each_pair_of_k_points": [0.86, 0.99, 0.99, 0.99], "with_only_the_seven_nearest_put_down_to_the_array": 0.97, "with_the_array's_own_slowing": 0.94, "weight_kept_percent": 93, "on_the_dopant_percent": 7.0, "mostly_in_its_shell": "s", "on_the_replaced_atom_when_undoped_percent": 1.9}, "scattering_potential_for_electrons_eV_ang3": 22.0}, "agreement": "The methods agree on the number of free carriers. At the undoped lattice the gap narrows in HSE06, r²SCAN, TASK and LAK. Against the rigid bands', the optical mass changes by no more than 8% in HSE06, r²SCAN, TASK and LAK."}, "run_times": ["PBEsol relaxation of a doped cell in VASP, 12 runs (72 atoms): 105 to 437 s each on 8 vCPUs (AMD EPYC, Intel Xeon).", "r²SCAN relaxation of a doped cell in VASP, 3 runs (72 atoms): 418 to 2,039 s each on 32 vCPUs (AMD EPYC).", "r²SCAN bands of the doped cell in VASP (72 atoms): 715 s on 32 vCPUs (AMD EPYC).", "r²SCAN stress of the doped cell in VASP (72 atoms): 981 s on 32 vCPUs (AMD EPYC).", "r²SCAN stress of the undoped cell in VASP (72 atoms): 927 s on 32 vCPUs (AMD EPYC).", "r²SCAN bands of the undoped cell in VASP (72 atoms): 363 s on 32 vCPUs (AMD EPYC).", "r²SCAN bands of the undoped cell with carriers in a uniform background in VASP (72 atoms): 500 s on 32 vCPUs (AMD EPYC).", "TASK bands of the doped cell in VASP (72 atoms): 729 s on 32 vCPUs (AMD EPYC).", "TASK bands of the undoped cell in VASP (72 atoms): 345 s on 32 vCPUs (Intel Xeon).", "TASK bands of the undoped cell with carriers in a uniform background in VASP (72 atoms): 587 s on 32 vCPUs (AMD EPYC).", "LAK bands of the doped cell in VASP (72 atoms): 876 s on 32 vCPUs (AMD EPYC).", "LAK bands of the undoped cell in VASP (72 atoms): 442 s on 32 vCPUs (AMD EPYC).", "LAK bands of the undoped cell with carriers in a uniform background in VASP (72 atoms): 535 s on 32 vCPUs (AMD EPYC).", "HSE06 bands of the doped cell in VASP (72 atoms): 2,021 s on 32 vCPUs (AMD EPYC).", "HSE06 bands of the undoped cell in VASP (72 atoms): 2,150 s on 32 vCPUs (AMD EPYC).", "HSE06 bands of the undoped cell with carriers in a uniform background in VASP (72 atoms): 3,187 s on 32 vCPUs (Intel Xeon)."]}